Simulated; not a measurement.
{"formula": "C26H28Cl2CuN4Se4", "space_group": "P-1", "property": "relaxed structure and formation energy", "method": {"name": "r²SCAN+rVV10", "program": "dft", "known_error": "On molecular and organic crystals with hydrogen in our tests, none with a Hubbard U, it put 14 formation energies 0.1 eV per atom below their measured enthalpies, and made volumes 5% too small, on average. Its competing phases and elements may have used any of our builds. Put on one zero, their energies agreed within 0.13 meV per atom in nine of ten, but about one magnetic run in fifty ended in another state."}, "notes": ["The hull is built from a list of measured and predicted phases of these elements, in the same method. Most of those were relaxed by a learned potential and then loosely by DFT, which in a few left the potential's cell as it was.", "In our tests the cohesive energies of 22 transition metals missed by 0.4 eV per atom on average, and a compound carries its elements' errors in proportion.", "The formation energy leaves out zero-point energy, which matters with so much hydrogen.", "The cohesive energy is relative to free atoms, and not to free molecules.", "An organic compound can lie far above the hull and still keep, since its bonds change only over high barriers.", "The groups are judged by their atoms' distances, and leave out bonds to metals.", "A label such as N1 counts that element's sites, in the structure's order.", "Our list of phases has no other structure of this formula, so none was compared.", "r²SCAN binds monovalent Cu in halides too weakly against divalent Cu and the metal, by 0.3 to 0.5 eV for each Cu atom in our tests against measurement. So it makes the real CuCl, CuBr and CuI unstable, and halides with less Cu too stable.", "Its gap is called direct or indirect in the zone of the magnetic cell, which is twice as large as the crystal's primitive cell and folds its bands.", "Without a U, the gap in r²SCAN+rVV10 of a compound with moments on an open d shell can be several times too narrow.", "r²SCAN+rVV10 can choose the wrong magnetic order, or give one to a crystal that really has none."], "structure": {"cell": {"a": 8.041, "b": 8.545, "c": 11.649, "alpha": 88.51, "beta": 79.91, "gamma": 62.8}, "sites": [["N", "2i", 0.1117, 0.155, 0.9409], ["N", "2i", 0.3918, 0.3595, 0.515], ["H", "2i", 0.0701, 0.6519, 0.367], ["H", "2i", 0.1084, 0.1113, 0.7686], ["H", "2i", 0.113, 0.5471, 0.5658], ["H", "2i", 0.1621, 0.9206, 0.3434], ["H", "2i", 0.2528, 0.3088, 0.6948], ["H", "2i", 0.2596, 0.4187, 0.051], ["H", "2i", 0.2565, 0.1667, 0.385], ["H", "2i", 0.3294, 0.4643, 0.8414], ["H", "2i", 0.3499, 0.5135, 0.2011], ["H", "2i", 0.4025, 0.7687, 0.3458], ["H", "2i", 0.3479, 0.727, 0.7576], ["H", "2i", 0.4138, 0.9444, 0.1522], ["H", "2i", 0.4223, 0.1469, 0.172], ["H", "2i", 0.4926, 0.002, 0.3526], ["Cu", "1a", 0, 0, 0], ["C", "2i", 0.1512, 0.2385, 0.0193], ["C", "2i", 0.1449, 0.1822, 0.8274], ["C", "2i", 0.2054, 0.5468, 0.3806], ["C", "2i", 0.2229, 0.2925, 0.7875], ["C", "2i", 0.23, 0.3512, 0.9863], ["C", "2i", 0.229, 0.4884, 0.4915], ["C", "2i", 0.2676, 0.3771, 0.8685], ["C", "2i", 0.2902, 0.9012, 0.3744], ["C", "2i", 0.3501, 0.0414, 0.3347], ["C", "2i", 0.3515, 0.068, 0.2052], ["C", "2i", 0.3601, 0.4696, 0.2892], ["C", "2i", 0.4627, 0.7134, 0.5731], ["C", "2i", 0.47, 0.6631, 0.6878], ["Se", "2i", 0.0858, 0.1994, 0.1799], ["Se", "2i", 0.2276, 0.9006, 0.544], ["Cl", "2i", 0.2964, 0.7651, 0.9942]], "relaxed_in": "r²SCAN+rVV10", "before_relaxation": {"source": "a measured one from the Crystallography Open Database", "space_group": "P-1", "cell": {"a": 8.254, "b": 8.719, "c": 11.682, "alpha": 87.06, "beta": 81.02, "gamma": 62.8}, "sites": [["N", "2i", 0.1126, 0.1538, 0.9418], ["N", "2i", 0.3995, 0.3523, 0.512], ["H", "2i", 0.0939, 0.6329, 0.3686], ["H", "2i", 0.1247, 0.1201, 0.774], ["H", "2i", 0.1438, 0.5284, 0.5507], ["H", "2i", 0.1664, 0.9322, 0.3498], ["H", "2i", 0.2543, 0.2996, 0.7103], ["H", "2i", 0.2548, 0.4009, 0.0397], ["H", "2i", 0.2579, 0.1494, 0.3805], ["H", "2i", 0.3209, 0.442, 0.8438], ["H", "2i", 0.3371, 0.5164, 0.2144], ["H", "2i", 0.3721, 0.7948, 0.3493], ["H", "2i", 0.383, 0.7017, 0.7493], ["H", "2i", 0.4007, 0.9552, 0.1696], ["H", "2i", 0.412, 0.1287, 0.182], ["H", "2i", 0.4631, 0.0054, 0.3582], ["Cu", "1a", 0, 0, 0], ["C", "2i", 0.1499, 0.2363, 0.0185], ["C", "2i", 0.1511, 0.1773, 0.8278], ["C", "2i", 0.2082, 0.5452, 0.3806], ["C", "2i", 0.2288, 0.2847, 0.7893], ["C", "2i", 0.229, 0.3453, 0.9846], ["C", "2i", 0.2395, 0.4804, 0.4893], ["C", "2i", 0.2684, 0.3695, 0.8686], ["C", "2i", 0.2786, 0.9068, 0.3803], ["C", "2i", 0.3404, 0.0409, 0.3398], ["C", "2i", 0.3423, 0.0664, 0.2098], ["C", "2i", 0.353, 0.4754, 0.289], ["C", "2i", 0.4654, 0.7117, 0.5766], ["C", "2i", 0.482, 0.6536, 0.6899], ["Se", "2i", 0.0857, 0.1983, 0.1786], ["Se", "2i", 0.233, 0.8962, 0.5507], ["Cl", "2i", 0.2836, 0.7694, 0.9956]]}}, "values": {"formation_energy_eV_per_atom": -0.027, "energy_above_hull_meV_per_atom": 229, "cohesive_energy_eV_per_atom": 4.68, "band_gap_eV": 1.45, "gap_is_direct": false, "least_direct_gap_eV": 1.48, "density_g_per_cm3": 2.01, "volume_Å3_per_atom": 10.76, "magnetic_order": "antiferromagnetic", "kind_of_order_is_decided_in_this_method": true, "net_moment_μB_per_formula_unit": 0.0, "covalent_groups_of_non_metals_per_formula_unit": {"C13H14N2Se2": 2}, "dimensions_of_bonding": 0, "is_polar": false, "nearest_neighbours_Å": {"H–C": 1.08, "N–C": 1.32, "C–Se": 1.92, "N–Cu": 1.96, "Cu–Cl": 2.3}, "neighbours": {"N1": "2 C at 1.34 Å (120° apart) and 1 Cu at 1.96 Å", "N2": "2 C at 1.32 and 1.34 Å (118° apart)", "H1, H2, H3, H4, H5, H6, H7, H8, H9, H10, H11, H12, H13 and H14": "1 C at 1.08 to 1.09 Å", "Cu": "2 N at 1.96 Å (180° apart) and 2 Cl at 2.30 Å [CuN₂Cl₂ square]", "C1 and C12": "1 N at 1.32 to 1.34 Å, 1 C at 1.39 to 1.40 Å (N–C–C 122 to 124°) and 1 Se at 1.92 Å", "C2 and C6": "1 H at 1.09 Å, 1 N at 1.34 Å and 1 C at 1.38 to 1.39 Å (N–C–C 122 to 123°)", "C3, C4, C5, C7, C11 and C13": "1 H at 1.08 to 1.09 Å and 2 C at 1.38 to 1.40 Å (C–C–C 118 to 119°)", "C8 and C10": "2 H at 1.09 Å (109 to 110° apart), 1 C at 1.52 Å and 1 Se at 1.95 to 1.98 Å (C–C–Se 109 to 113°)", "C9": "2 H at 1.09 Å (106° apart) and 2 C at 1.52 Å (C–C–C 112°)", "Se1 and Se2": "2 C at 1.92 to 1.98 Å (95 to 100° apart)", "Cl": "1 Cu at 2.30 Å"}, "lowest_mixture_of_other_formulas": [{"formula": "C", "share_of_atoms": 0.351}, {"formula": "CH4", "space_group": "I-43m", "share_of_atoms": 0.246, "formation_energy_eV_per_atom": -0.258, "structure_is_from": "the Materials Project"}, {"formula": "NH4Cl", "space_group": "P-43m", "share_of_atoms": 0.185, "formation_energy_eV_per_atom": -0.706, "structure_is_from": "the Materials Project"}, {"formula": "(NH4)2Se5", "space_group": "P2_1/c", "share_of_atoms": 0.139, "formation_energy_eV_per_atom": -0.278, "structure_is_by_analogy": true}, {"formula": "NH3", "space_group": "P2_13", "share_of_atoms": 0.049, "formation_energy_eV_per_atom": -0.365, "structure_is_from": "the Materials Project"}, {"formula": "CuSe", "space_group": "P-3m1", "share_of_atoms": 0.031, "formation_energy_eV_per_atom": -0.189, "structure_is_from": "our own calculations"}], "energy_above_that_mixture_meV_per_atom": 229}, "measured": ["Measured at 200 K: a = 8.254 Å, b = 8.719 Å, c = 11.682 Å, α = 87.06°, β = 81.02° and γ = 62.80° (Cargnelutti et al., New J. Chem., 2015; COD 7055031). The relaxed volume is 5.3% smaller. In the measured cell, the relaxed fractional coordinates put every atom but H within 0.11 Å of its measured place, and every H within 0.28 Å. A measured place of H is often rough, above all where it was found with X-rays, which hardly see H and put it too near the atom that it is bonded to."], "notes_on_the_results": {"notes": ["DFT reaches this structure both by itself and after a learned potential has taken the relaxation's first steps. No distortion of lower symmetry was looked for, except any that an order of spins or orbitals brings, so the crystal may be unstable against one.", "Its volume ends 5% smaller than in the measured structure from which it began. The calculation leaves out thermal and zero-point expansion.", "The strongest bonds, judged by their lengths, form separate CuC₂₆N₄H₂₈Se₄Cl₂ groups, and the shortest contact between those is H–H at 2.30 Å. Between atoms other than H it is C–C at 3.36 Å.", "The formation energy is relative to N₂ molecules, H₂ molecules, fcc Cu, graphite, trigonal Se and Cl₂ molecules.", "The spins lie 8.0 Å or more apart and hardly couple, so they would be paramagnetic at all but the lowest temperatures."]}, "run_times": {"relaxation_and_ground_state": ["The learned potential PET-MAD, first guess at the structure, which DFT may not use (65 atoms): 62 s on 4 vCPUs (AMD EPYC).", "r²SCAN+rVV10 single point, 17 runs: from 11 s (65 atoms, 12 k-points, light settings) to 34 s (65 atoms, 18 k-points, spin-polarised) on 16 vCPUs, summing to 6.5 min.", "r²SCAN+rVV10 relaxation, 6 runs (spin-polarised): from 38 s (65 atoms, 18 k-points, 2 steps) to 2.7 min (65 atoms, 18 k-points, 14 steps) on 16 vCPUs, summing to 9.5 min.", "r²SCAN+rVV10 single point with band energies, 2 runs (130 atoms, 40 k-points, spin-polarised): 2.6 min (bands at 23 k-points) and 4.1 min (bands at 53 k-points) on 16 vCPUs (Intel Xeon).", "Together these used 6.1 vCPU-hours."]}}